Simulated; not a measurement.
{"formula": "Sr2Ir4InGe3", "space_group": "P-4m2", "property": "plasma frequency and Fermi velocity", "method": {"name": "r²SCAN", "program": "The DFT code and BoltzTraP2 26.3.1", "known_error": "In our tests on 28 metals, its plasma frequencies missed the measured ones by 13% in the median and were mostly too high, most of all in the magnets Fe and FeSn, at 1.7 and 2.6 times the measured."}, "notes": ["BoltzTraP2 interpolated the bands from 115 irreducible k-points. The sums over the Fermi surface are at 300 K, without spin–orbit coupling. The plasma frequency is Drude's, unscreened. All electrons are taken to have one mean free path λ, which isn't calculated. Correlations that make electrons heavier are left out."], "structure": {"cell": {"a": 4.298, "c": 10.553}, "sites": [["Sr", "2g", 0, 0.5, 0.2438], ["Ir", "1a", 0, 0, 0], ["Ir", "1b", 0.5, 0.5, 0], ["Ir", "2g", 0, 0.5, 0.6423], ["In", "1c", 0.5, 0.5, 0.5], ["Ge", "1d", 0, 0, 0.5], ["Ge", "2g", 0, 0.5, 0.8784]], "relaxed_in": "r²SCAN", "starting_structure": "a calculated one from the Alexandria database"}, "values": {"plasma_frequency_eV": 3.63, "rms_fermi_velocity_1e5_m_per_s": 4.92, "resistivity_times_mean_free_path_1e-16_ohm_m2": 19.1, "lowest_plasma_frequency_eV": 2.72, "highest_plasma_frequency_eV": 4.01, "resistivity_times_mean_free_path_along_best_axis_1e-16_ohm_m2": 15.5, "resistivity_times_mean_free_path_along_worst_axis_1e-16_ohm_m2": 36.2}, "ground_state": {"method": "r²SCAN", "program": "dft", "energy_above_hull_meV_per_atom": 52, "magnetic_order": "none"}, "notes_on_the_results": {"notes": ["The plasma frequency is 4.01 eV in the ab plane and 2.72 along c, with a root mean square of 3.63. On their own k-mesh, these sums have 0.41 states per eV and atom at the Fermi level.", "The resistivity times λ is 15.5 × 10⁻¹⁶ Ω m² in the ab plane and 36.2 along c, with a harmonic mean of 19.1."]}, "run_times": {"this_property": ["r²SCAN single point with band energies (10 atoms, 256 k-points, bands at 50 k-points): 34 s on 4 vCPUs (AMD EPYC).", "r²SCAN single point with band energies, 2 runs (10 atoms, 256 k-points): 22 s (bands at 115 k-points) and 31 s (bands at 320 k-points) on 16 vCPUs (AMD EPYC).", "BoltzTraP2, band interpolation and Boltzmann transport, 2 runs (10 atoms, 9 bands): 3 s (115 irreducible k-points) and 4 s (50 irreducible k-points) on 4 vCPUs (AMD EPYC).", "Together these used 17 vCPU-minutes."]}}